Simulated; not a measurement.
{"title": "A matched pair for the selective deposition of Ru: Ru(tmm)(CO)₃, with hexyne as the inhibitor, on Ru(0001) and on SiOCH", "precursor": "Ru(tmm)(CO)₃ [tricarbonyl(trimethylenemethane)ruthenium]", "inhibitor": "hexyne [3-hexyne]", "co-reactant": "H₂ [hydrogen]", "series": ["Selective deposition: each precursor, after hexyne [3-hexyne], on two surfaces. The first is bare Ru(0001), and the second is methylated amorphous SiO₂ (a model of SiOCH), with 2.8 Si–CH₃ and 1.4 OH per nm²", "Selective deposition: Ru(tmm)(CO)₃ [tricarbonyl(trimethylenemethane)ruthenium], after each inhibitor, on two surfaces. The first is bare Ru(0001), and the second is methylated amorphous SiO₂ (a model of SiOCH), with 2.8 Si–CH₃ and 1.4 OH per nm²", "Selective deposition: Ru(tmm)(CO)₃ [tricarbonyl(trimethylenemethane)ruthenium], after hexyne [3-hexyne], on two surfaces. The first is bare Ru(0001), and the second is each member in turn"], "method": "Plane-wave PAW DFT, on periodic slabs. Learned potentials quenched any glass and proposed the poses and paths, and r²SCAN+rVV10 refined the lowest, so it gives the structures, bond lengths and charges. The other functionals' energies are single points on those structures, with hybrids only where the slab has a gap. A lower pose or path may exist, and only a few sorts of first reaction were searched. On a layer those were up to three sorts at what is left of the surface, and one attack on the inhibitor.", "known_errors": "Such calculations failed our test of whether they predict a measured selectivity. A kinetic rule, which we fixed beforehand, turned their energies into a call of growth on one surface, on the other, or with no selectivity. It was right for 22 of 50 published cases (44%), where always saying “no selectivity” is right for 25. Of the 25 selective cases it got 6 and had 3 backwards, and it called 9 of the other 25 selective. Where all the functionals agreed it was right for 19 of 38. On 24 further cases it got 11, as does that same guess. This tests the slabs, the energies and that rule together, and says nothing of any one energy's accuracy. The simpler comparisons of rates that are given here weren't tested themselves, and neither they nor the methods' agreement should be read as a forecast of whether or where a film grows. Each surface is one small, ideal patch, which is taken to stay as it is. A rate is that of the most reactive site that was found, however scarce, so a face with few such sites can seem as reactive as one with many. Steps, grain boundaries, dirt, later reactions, the precursor's decomposition in the gas and the growth of nuclei are left out, so a ratio of first steps' rates isn't a film's selectivity. This method's transition states missed our check against measurements: r²SCAN+rVV10 put 18 of 19, mostly of small molecules on silicon and metals, lower against the gas than experiments do, and was off by 0.38 eV on average (76% of their mean size, or 3.7 decades in a rate at 250 °C), and rev-vdW-DF2 by 0.30 eV (59%). A second check judged r²SCAN+rVV10's mean errors by pass marks that we fixed beforehand. Its measurements are mostly of small molecules, and its desorptions mostly of weakly bound ones, near 200 K. The 55 free-energy barriers to desorption from metals were 22% off, mostly too high, which passes, but is no better than guessing one value for all (rev-vdW-DF2 was 30% off, mostly too low, and misses). Without Au and Ag r²SCAN+rVV10's error is 32%, which would miss. The 31 on bare oxides and graphite were 18% off, which passes (rev-vdW-DF2 was 29% off, and misses). The 20 prefactors of desorption were 1.5 decades off, mostly too high, which only just passes, but is no better than guessing one value for all. The 16 free-energy barriers to a first reaction on metals were 26% off, mostly too low, which misses (rev-vdW-DF2 was 26% off, mostly too low, and misses). The 14 free-energy barriers to a layer's decomposition on metals were 51% off, mostly too high, which misses, and is no better than guessing one value for all (rev-vdW-DF2 was 50% off, and misses). The worst was four times too high, in a perfect layer that left its fragments no free site, and 3 more layers gave no value. The 10 chances that a precursor reacts at a collision were 4.2 decades off, too high in 8, which misses, and is no better than guessing one value for all (rev-vdW-DF2 was 4.0 decades off, too high in 8, and misses). About half of those references are our estimates from the dose that saturates a face, whereas the calculation is for its best site. The 12 chances that H₂ or CH₄ reacts at a collision with a metal were 1.6 decades off, too high in 12, which passes (rev-vdW-DF2 was 1.0 decades off, too high in 10, and passes). The 43 full layers' densities were 27% off, which misses. On metals the outcome was right for 42 of 43 molecules that react on heating, and 18 of 27 that leave whole, which misses. Another 5 of its slowest cases hadn't ended. No rate was checked for a precursor of Mo, Ru or Hf, on a native oxide, or for any precursor on a layer. The SiOCH slab may not be in its lowest form. ", "definitions": "Energies are electronic ones, in eV, with no zero-point term. A binding energy, a top and a reaction energy count from the surface and the molecule apart, and are negative where they lie lower. A reaction's top is its highest saddle, or what stands in for one, and its products may lie higher still. Its barrier is that top above the whole molecule's bound state, as it's given. No barrier was searched between that state and the gas or a path's start, so the desorption barrier is taken as the binding's size. A reaction's values are those of the site where its path was followed, and its product may lie lower at another. A table of the fastest reaction's rates takes each method's own fastest at each temperature. But on a layer each reaction's way in from the gas was followed too, and gives the top where it's the harder step. A layer's loss counts from the intact layer, with any co-reactant apart. It's that of one of the better-held molecules, so a weaker one may go sooner, and the last ones later. A method that has no value for it is given r²SCAN+rVV10's in the fates. Those and the uptakes are a freshly dosed layer's, before any co-reactant. A star marks what is bound to the surface, and ·H a molecule or ligand that has taken up a hydrogen.", "rates": {"about": "Rates are by transition-state theory, from each named method's energies on r²SCAN+rVV10's structures, with a value for each temperature. The spread is the range of the methods' logarithms. rev-vdW-DF2 and optB88-vdW are close kin, so their agreement shows little. Gases are ideal, with their translation, rigid rotation, symmetry number and spin. Calculated vibrations are r²SCAN+rVV10's harmonic ones, of the whole molecule and of the surface's light atoms that it engages. A small imaginary one counts as real, and any under 50 cm⁻¹ is raised to that. Estimated vibrations come from a rule of ours, which turns a gas's rigid motions into soft vibrations and is fitted to calculated ones, so their prefactors are only typical ones. On 919 calculated states, most of them outside that fit, it misses the free energy's thermal part by 12% on average (about 13-fold in a rate at 280 °C), and by far more with bulky ligands, so it's shifted to match a like calculated state where there is one. For a bulky precursor that is bonded or reacting on an insulator's layer, that shift instead comes from fits of ours to how tightly its structure is held, made on about 4,000 calculated states. With each face left out in turn, they miss those states' thermal part by 5% on average (about threefold in a rate at 250 °C). They're less sure in the most crowded states, and at a top that is no saddle. On a conductor's layer the same fits are used, and are less sure, since they were made on insulators. They're corrected there by half of their mean miss on the clean face, for that precursor or else for others. Every site is taken to cover 0.2 nm², to match the calculated one, to ignore its neighbours and to trap each molecule that strikes it while it's empty. Desorption follows from that by detailed balance. “At once” marks a constant over kT/h, about 10¹³ s⁻¹, where this theory fails and no spread is given. A reaction's rate is how fast an unreacted site is converted for good, if that were its only reaction. A product can fall back until its by-product leaves, or until a further step uses it up, which is assumed to take a second. Only the time that a site spends unreacted is counted, so a rate can exceed that step's. A layer's group that leaves as a molecule counts as lost only once it's in the gas. An H atom that splits off an arriving molecule on a metal is assumed not to return. The rate includes the wait for a molecule, so it can't exceed the collisions, and methods that all reach that limit may still differ on the barrier. Tunnelling, other conformers and a weakly bound molecule's free gliding are left out, so the spread isn't the whole error. These are single steps on an ideal face, and not rates of growth.", "celsius": [150, 250, 350], "pressures_Pa": {"precursor": 10, "inhibitor": 100, "co-reactant": 100}}, "surfaces": {"Ru(0001)": {"is": "bare Ru(0001)", "work_function_eV": {"r²SCAN+rVV10": 5.15}}, "SiOCH": {"is": "methylated amorphous SiO₂ (a model of SiOCH), with 2.8 Si–CH₃ and 1.4 OH per nm²", "note": "This is one patch of 1.5 nm² of one glass, whose sites differ from each other and from other patches'. It has strained small rings, and hollows about 5 Å deep. Its methyls are all on top, where a real low-k film also has them inside, and often pores.", "slab's_band_edges_from_the_vacuum_eV": {"r²SCAN+rVV10": {"highest_filled": -7.73, "lowest_empty": -1.43}, "HSE06-D3(BJ)": {"highest_filled": -8.57, "lowest_empty": -1.24}}}}, "precursor_on_the_clean_surfaces": {"Ru(0001)": {"cell": "1.01 nm², 64 atoms before the gas, 3×3 k-points and 540 eV", "doubts": ["Some of these results are doubtful; see the notes after them."], "whole_molecule": {"shortest_distances_Å": {"its C to the face's Ru": 2.0, "its Ru to the face's Ru": 2.66, "its O to the face's Ru": 2.19}, "its_most_stretched_bond": "Ru–C, by 61%", "bader_charge_of_the_bound_molecule_e": -1.39, "binding_energy_eV": {"r²SCAN+rVV10": -4.17, "rev-vdW-DF2": -3.54, "optB88-vdW": -3.2, "spread": "0.97 eV (23%)"}, "vibrations": "calculated", "desorption": {"log10_prefactor_per_second_at_250_C": 18.9, "log10_rate_constant_per_second": {"r²SCAN+rVV10": [-32.3, -22.5, -15.8], "rev-vdW-DF2": [-24.7, -16.3, -10.7], "optB88-vdW": [-20.7, -13.1, -8.0], "spread": [11.6, 9.4, 7.8]}}}, "fastest_reaction_by_r²SCAN+rVV10_at_250_C": {"equation": "Ru(tmm)(CO)₃ → C₇H₅O₃Ru* + H*, by C–H scission", "doubts": ["Its top is the highest structure on the lowest way through all that DFT's search calculated, and may be no true saddle.", "Some of these results are doubtful; see the notes after them."], "sort": "scission of one of its C–H bonds", "lengths_at_its_top_Å": {"C–H, parting": 1.57}, "bader_charge_of_the_gas's_atoms_at_its_end_e": -1.74, "barrier_eV": {"r²SCAN+rVV10": 0.26, "rev-vdW-DF2": 0.26, "optB88-vdW": 0.31, "spread": "0.05 eV (19%)"}, "top_eV": {"r²SCAN+rVV10": -3.91, "rev-vdW-DF2": -3.27, "optB88-vdW": -2.89, "spread": "1.02 eV (26%)"}, "reaction_energy_eV": {"r²SCAN+rVV10": -4.55, "rev-vdW-DF2": -3.88, "optB88-vdW": -3.49, "spread": "1.06 eV (23%)"}, "vibrations": "calculated", "log10_prefactor_per_second_at_250_C": 13.1, "notes_on_the_results": {"doubts": ["An approximate top stands in for its transition state, so its rate is rough."]}}, "log10_rate_of_the_fastest_reaction_per_site_per_second": {"r²SCAN+rVV10": [4.2, 4.2, 4.1], "rev-vdW-DF2": [4.2, 4.2, 4.1], "optB88-vdW": [4.2, 4.2, 4.1], "spread": [0.0, 0.0, 0.0]}, "other_reactions": [{"equation": "Ru(tmm)(CO)₃ → Ru(tmm)(CO)₂* + CO*", "doubts": ["Some of these results are doubtful; see the notes after them."], "r²SCAN+rVV10": {"reaction_energy_eV": -4.26}, "notes_on_the_results": {"doubts": ["At 250 °C its product mostly falls back.", "Its top has no imaginary vibration among the atoms that were moved, so it's very flat, or needs more of the face to move.", "Its reaction energy is that of a lower form of the product, to which no way was calculated."]}}], "notes_on_the_results": {"doubts": ["The bound molecule has a bond far longer than in the gas (Ru–C, by 61%), so it's only loosely called whole. Its binding, and the barriers that count from it, are those of a molecule that has already opened or partly come apart."]}}, "SiOCH": {"cell": "1.45 nm², 109 atoms before the gas, 1×1 k-points and 540 eV", "whole_molecule": {"shortest_distances_Å": {"its O to the face's H": 2.1}, "bader_charge_of_the_bound_molecule_e": 0.0, "binding_energy_eV": {"r²SCAN+rVV10": -0.62, "rev-vdW-DF2": -0.55, "optB88-vdW": -0.78, "HSE06-D3(BJ)": -0.7, "ωB97M-V": -0.64, "spread": "0.23 eV (37%)"}, "vibrations": "calculated", "desorption": {"log10_prefactor_per_second_at_250_C": 17.4, "log10_rate_constant_per_second": {"r²SCAN+rVV10": [11.4, 12.6, "at once"], "rev-vdW-DF2": [12.3, "at once", "at once"], "optB88-vdW": [9.5, 11.0, 12.0], "HSE06-D3(BJ)": [10.5, 11.8, 12.7], "ωB97M-V": [11.2, 12.4, "at once"], "spread": [2.8, null, null]}}}, "fastest_reaction_by_r²SCAN+rVV10_at_250_C": {"equation": "O–H* + Ru(tmm)(CO)₃ → O–Ru(CO)₃(tmm·H)*", "doubts": ["Some of these results are doubtful; see the notes after them."], "sort": "addition of the face's O–H to its tmm ligand and its Ru", "lengths_at_its_top_Å": {"O–H, parting": 0.99, "H–C, forming": 1.87, "Ru–O, forming": 2.7}, "bader_charge_of_the_gas's_atoms_at_its_end_e": 0.73, "barrier_eV": {"r²SCAN+rVV10": 1.07, "rev-vdW-DF2": 1.01, "optB88-vdW": 1.0, "HSE06-D3(BJ)": 1.14, "ωB97M-V": 1.27, "spread": "0.27 eV (25%)"}, "top_eV": {"r²SCAN+rVV10": 0.46, "rev-vdW-DF2": 0.47, "optB88-vdW": 0.22, "HSE06-D3(BJ)": 0.44, "ωB97M-V": 0.63, "spread": "0.41 eV (89%)"}, "reaction_energy_eV": {"r²SCAN+rVV10": -0.94, "rev-vdW-DF2": -0.77, "optB88-vdW": -1.09, "HSE06-D3(BJ)": -0.95, "ωB97M-V": -1.05, "spread": "0.32 eV (34%)"}, "vibrations": "calculated", "log10_prefactor_per_second_at_250_C": 13.0, "notes_on_the_results": {"doubts": ["By r²SCAN+rVV10 at 250 °C its product mostly falls back, so its rate rests on the assumed further step, and would be higher if that is quicker.", "Its saddle is very loose, or another motion's.", "Its reaction energy is that of a lower form of the product, to which no way was calculated."]}}, "log10_rate_of_the_fastest_reaction_per_site_per_second": {"r²SCAN+rVV10": [-6.7, -6.1, -7.2], "rev-vdW-DF2": [-6.9, -7.6, -8.6], "optB88-vdW": [-4.0, -4.6, -6.1], "HSE06-D3(BJ)": [-6.5, -6.0, -7.2], "ωB97M-V": [-8.8, -7.3, -6.6], "spread": [4.8, 3.0, 2.5]}, "other_reactions": [{"equation": "Ru(tmm)(CO)₃ → Ru(tmm)(CO)₂* + CO", "r²SCAN+rVV10": {"reaction_energy_with_the_by_product_in_the_gas_eV": 1.17}}]}}, "inhibitor_on_the_clean_surfaces": {"Ru(0001)": {"cell": "1.01 nm², 64 atoms before the gas, 3×3 k-points and 510 eV", "whole_molecule": {"shortest_distances_Å": {"its C to the face's Ru": 2.1}, "its_most_stretched_bond": "C–C, by 18%", "bader_charge_of_the_bound_molecule_e": -0.62, "binding_energy_eV": {"r²SCAN+rVV10": -3.57, "rev-vdW-DF2": -3.21, "optB88-vdW": -3.04, "spread": "0.53 eV (15%)"}, "vibrations": "calculated", "desorption": {"log10_prefactor_per_second_at_250_C": 18.8, "log10_rate_constant_per_second": {"r²SCAN+rVV10": [-23.7, -15.5, -10.0], "rev-vdW-DF2": [-19.3, -12.0, -7.1], "optB88-vdW": [-17.3, -10.4, -5.7], "spread": [6.4, 5.1, 4.3]}}}, "fastest_reaction_by_r²SCAN+rVV10_at_250_C": {"equation": "hexyne → C₆H₉* + H*, by C–H scission", "doubts": ["Some of these results are doubtful; see the notes after them."], "sort": "scission of one of its C–H bonds", "lengths_at_its_top_Å": {"C–H, parting": 1.59}, "bader_charge_of_the_gas's_atoms_at_its_end_e": -0.98, "barrier_eV": {"r²SCAN+rVV10": 0.36, "rev-vdW-DF2": 0.35, "optB88-vdW": 0.42, "spread": "0.07 eV (19%)"}, "top_eV": {"r²SCAN+rVV10": -3.21, "rev-vdW-DF2": -2.86, "optB88-vdW": -2.62, "spread": "0.59 eV (18%)"}, "reaction_energy_eV": {"r²SCAN+rVV10": -3.83, "rev-vdW-DF2": -3.44, "optB88-vdW": -3.21, "spread": "0.62 eV (16%)"}, "vibrations": "calculated", "log10_prefactor_per_second_at_250_C": 13.2, "notes_on_the_results": {"doubts": ["By r²SCAN+rVV10 at 250 °C its H could return within a second, so its rate holds only if that H is carried off.", "Its reaction energy is that of a lower form of the product, to which no way was calculated."]}}, "log10_rate_of_the_fastest_reaction_per_site_per_second": {"r²SCAN+rVV10": [5.5, 5.4, 5.4], "rev-vdW-DF2": [5.5, 5.4, 5.4], "optB88-vdW": [5.5, 5.4, 5.4], "spread": [0.0, 0.0, 0.0]}}}, "inhibitor_layers": {"Ru(0001)": {"form": "a layer of C₆H₉ from hexyne, held by C–Ru bonds (hexyne → C₆H₉* + ½ H₂)", "molecules_in_the_cell": 5, "molecules_per_nm2": 3.2, "height_Å": 4.8, "bonds_to_the_face": {"C–Ru": {"for_each_molecule": 6.4, "mean_Å": 2.18}}, "share_of_the_face_hidden_from_above": 0.94, "widest_opening_from_above_Å": 0.9, "widest_opening_with_one_missing_Å": 1.8, "energy_of_adding_the_first_eV": {"r²SCAN+rVV10": -3.16, "rev-vdW-DF2": -2.88, "optB88-vdW": -2.71, "spread": "0.45 eV (14%)"}, "loss_by_H₂": {"equation": "C₆H₉* + H₂ → hexyne + H*", "doubts": ["Some of these results are doubtful; see the notes after them."], "note": "Its top isn't given, as no sound one was located.", "reaction_energy_with_the_by_product_in_the_gas_eV": {"r²SCAN+rVV10": 1.73, "rev-vdW-DF2": 1.53, "optB88-vdW": 1.47, "spread": "0.26 eV (15%)"}, "vibrations": "calculated", "log10_rate_per_molecule_per_second": {"r²SCAN+rVV10": [-13.5, -7.6, -4.6], "rev-vdW-DF2": [-9.5, -5.5, -3.0], "optB88-vdW": [-8.5, -4.9, -2.5], "spread": [5.0, 2.7, 2.1]}, "notes_on_the_results": {"doubts": ["One of its bonds parts where no saddle was located, so its saddle is that of another stage.", "The layer is crowded, in that its weakest molecule gains 1.7 eV less than a lone one in r²SCAN+rVV10. Any one molecule's loss can relieve that, so a fast loss may only thin the layer."]}}}, "SiOCH": {"no_layer": "No layer was built, since by r²SCAN+rVV10 the whole molecule leaves within a second even at 100 °C, and no reaction that was found would leave a lasting product within an hour at 1 kPa and up to 400 °C."}}, "precursor_on_a_full_layer": {"Ru(0001)": {"cell": "1.57 nm², with 175 atoms in the slab and its layer, 2×2 k-points and a cutoff of 540 eV", "not_searched": ["No attack on the inhibitor was searched, since none of the usual sorts suits it and this precursor."], "whole_molecule": {"shortest_distances_Å": {"its H to an inhibitor's H": 2.21}, "height_of_its_Ru_above_the_undisturbed_layer's_highest_heavy_atom_Å": 2.8, "bader_charge_of_the_bound_molecule_e": -0.02, "binding_energy_eV": {"r²SCAN+rVV10": -0.45, "rev-vdW-DF2": -0.34, "optB88-vdW": -0.52, "spread": "0.18 eV (40%)"}, "vibrations": "estimated", "desorption": {"log10_rate_constant_per_second": {"r²SCAN+rVV10": ["at once", "at once", "at once"], "rev-vdW-DF2": ["at once", "at once", "at once"], "optB88-vdW": [12.7, "at once", "at once"]}}}, "fastest_reaction_by_r²SCAN+rVV10_at_250_C": {"equation": "Ru(tmm)(CO)₃ → C₇H₅O₃Ru* + H*, by C–H scission", "doubts": ["Some of these results are doubtful; see the notes after them."], "sort": "scission of one of its C–H bonds", "lengths_at_its_top_Å": {"C–H, parting": 1.68}, "barrier_eV": {"r²SCAN+rVV10": 1.91, "rev-vdW-DF2": 2.06, "optB88-vdW": 2.13, "spread": "0.22 eV (12%)"}, "top_eV": {"r²SCAN+rVV10": 1.45, "rev-vdW-DF2": 1.72, "optB88-vdW": 1.6, "spread": "0.27 eV (19%)"}, "reaction_energy_eV": {"r²SCAN+rVV10": 0.57, "rev-vdW-DF2": 0.87, "optB88-vdW": 0.72, "spread": "0.30 eV (53%)"}, "vibrations": "estimated", "log10_prefactor_per_second_at_250_C": 11.4, "notes_on_the_results": {"doubts": ["By r²SCAN+rVV10 at 250 °C its H could return within a second, so its rate holds only if that H is carried off.", "The search moved inhibitors by up to 2.1 Å across the face, and the energies include that. No barrier to those moves was calculated, so the layer may block more than this shows."]}}, "log10_rate_of_the_fastest_reaction_per_site_per_second": {"r²SCAN+rVV10": [-17.9, -15.0, -12.9], "rev-vdW-DF2": [-20.9, -17.1, -14.6], "optB88-vdW": [-17.3, -14.2, -12.3], "spread": [3.6, 2.9, 2.3]}, "other_reactions": [{"equation": "Ru(tmm)(CO)₃ → Ru(tmm)(CO)₂* + CO*", "r²SCAN+rVV10": {"reaction_energy_eV": -0.48}}]}}, "precursor_on_a_layer_with_one_molecule_missing": {"Ru(0001)": {"cell": "1.57 nm², with 160 atoms in the slab and its layer, 2×2 k-points and a cutoff of 540 eV", "not_searched": ["No attack on the inhibitor was searched, since none of the usual sorts suits it and this precursor."], "whole_molecule": {"shortest_distances_Å": {"its H to an inhibitor's H": 2.08}, "height_of_its_Ru_above_the_undisturbed_layer's_highest_heavy_atom_Å": 2.1, "bader_charge_of_the_bound_molecule_e": -0.02, "binding_energy_eV": {"r²SCAN+rVV10": -0.55, "rev-vdW-DF2": -0.39, "optB88-vdW": -0.61, "spread": "0.22 eV (40%)"}, "vibrations": "estimated", "desorption": {"log10_rate_constant_per_second": {"r²SCAN+rVV10": [12.4, "at once", "at once"], "rev-vdW-DF2": ["at once", "at once", "at once"], "optB88-vdW": [11.6, 12.8, "at once"]}}}, "fastest_reaction_by_r²SCAN+rVV10_at_250_C": {"equation": "Ru(tmm)(CO)₃ → C₇H₅O₃Ru* + H*, by C–H scission", "doubts": ["Some of these results are doubtful; see the notes after them."], "sort": "scission of one of its C–H bonds", "lengths_at_its_top_Å": {"C–H, parting": 1.55}, "barrier_eV": {"r²SCAN+rVV10": 1.2, "rev-vdW-DF2": 1.31, "optB88-vdW": 1.48, "spread": "0.28 eV (23%)"}, "top_eV": {"r²SCAN+rVV10": 0.65, "rev-vdW-DF2": 0.92, "optB88-vdW": 0.87, "spread": "0.27 eV (42%)"}, "reaction_energy_eV": {"r²SCAN+rVV10": 0.05, "rev-vdW-DF2": 0.36, "optB88-vdW": 0.34, "spread": "0.31 eV"}, "vibrations": "estimated", "log10_prefactor_per_second_at_250_C": 11.6, "notes_on_the_results": {"doubts": ["By r²SCAN+rVV10 at 250 °C its H could return within a second, so its rate holds only if that H is carried off."]}}, "log10_rate_of_the_fastest_reaction_per_site_per_second": {"r²SCAN+rVV10": [-8.1, -7.0, -6.1], "rev-vdW-DF2": [-11.3, -9.5, -8.3], "optB88-vdW": [-10.7, -9.1, -7.9], "spread": [3.2, 2.5, 2.2]}}}, "comparison": {"about": "These are calculated steps on ideal slabs, and no forecast of whether or where a film grows, even where the methods agree. A rule that we built on such steps called 22 of 50 published cases of selective deposition rightly (44%), where always saying “no selectivity” gets 25. What follows comes from the same states as the rates above. The precursor's uptake is how often an empty site gains it for at least a second. Where the bound molecule stays that long, every collision is assumed to count, less any that a calculated saddle before that state turns back. Otherwise it's the collisions times the chance of its likeliest reaction that leaves its central atom there. It has a range where a product can fall back or carry that atom off, or where the whole molecule, if it ignored its neighbours, would fill most sites but leaves within a second, as the further step that uses that state up takes a second or no time. Where r²SCAN+rVV10 has a by-product leave within that second, its calculated exit is the further step, and gives no range. By our own criterion the inhibitor stays where a lone molecule takes the layer's form within 100 s at 100 Pa, and then can't return to the gas within a second. A form that loses an H to a metal, or an acidic one to a bare metallic nitride's N or a metal's adsorbed O (whose hop to the metal is assumed), stays instead unless it's over 0.2 eV uphill in free energy, with that H adsorbed or gone as H₂ at 0.1 Pa, and always where we lack the H's energy. The layer is then taken to be complete, unless heat removes one of its molecules, or takes one over the top of a scission on a metal (other than a β hydrogen's), within a second, which may only thin it, and the precursor then has no rate. Nor has it where a form that wouldn't last crosses such a top, or loses one of two fragments other than H, sooner than it returns to the gas. Otherwise, where no form stays the surface is taken to be clean, though a few molecules may still break there, and where only another form does, whose layer wasn't calculated, the precursor has no rate. A layer is full by our own cut-off on what a further molecule gains, and a missing molecule's site is as it was before the inhibitor came. Further bonds, cross-links and reactions of a molecule's leftover ligands are left out, and only a few sorts of loss were searched. A form that has given off a by-product is assumed not to return, though on a hydroxylated oxide it might, by taking a neighbouring OH's proton.", "the_inhibitor's_fate": {"Ru(0001)": {"note": "These leave out its decomposition, which has no calculated rate.", "r²SCAN+rVV10": ["stays unless it decomposes", "stays unless it decomposes", "stays unless it decomposes"], "rev-vdW-DF2": ["stays unless it decomposes", "stays unless it decomposes", "stays unless it decomposes"], "optB88-vdW": ["stays unless it decomposes", "stays unless it decomposes", "stays unless it decomposes"]}, "SiOCH": {"r²SCAN+rVV10": ["reacts too slowly to stay", "reacts too slowly to stay", "reacts too slowly to stay"], "rev-vdW-DF2": ["reacts too slowly to stay", "reacts too slowly to stay", "reacts too slowly to stay"], "optB88-vdW": ["reacts too slowly to stay", "reacts too slowly to stay", "reacts too slowly to stay"], "HSE06-D3(BJ)": ["reacts too slowly to stay", "reacts too slowly to stay", "reacts too slowly to stay"], "ωB97M-V": ["reacts too slowly to stay", "reacts too slowly to stay", "reacts too slowly to stay"]}}, "log10_of_the_precursor's_uptake_on_Ru(0001)_over_that_on_SiOCH": {"without the inhibitor": {"r²SCAN+rVV10": [11.0, 10.3, "8.9 to 11.4"], "rev-vdW-DF2": [11.2, "9.9 to 11.8", "9.0 to 12.7"], "optB88-vdW": [8.2, "7.5 to 8.8", "7.0 to 10.2"], "spread": [3.0, 3.0, 2.5]}}, "at_250_C": {"the inhibitor": "By r²SCAN+rVV10, on Ru(0001) the inhibitor stays unless it decomposes, and on SiOCH it reacts too slowly to stay. On Ru(0001) one more molecule would still lower the free energy, by about 0.1 eV, so a real layer may be denser, and may block better. On Ru(0001) no rate is given for the layer's loss by heat. The film's own surface is like Ru(0001), so in this model further doses of the inhibitor would fare on the film as they do there.", "without the inhibitor": "By r²SCAN+rVV10, on Ru(0001) the precursor binds by 4.2 eV and stays, and is assumed to be taken up at every collision, which is an upper limit, as any barrier on its way in is left out. On Ru(0001) its bound state already has a bond far longer than in the gas, and so is partly reacted. On SiOCH the precursor is taken up by reacting (O–H* + Ru(tmm)(CO)₃ → O–Ru(CO)₃(tmm·H)*), at about 10^-6 s⁻¹. On SiOCH that reaction may have an easier way than the one that is given, so the rate may be too low. Its calculated uptake is at least tenfold faster on Ru(0001) by all 3 methods."}}, "run_times": {"about": "Measured hours of all the calculations that this pair draws on, most of which other records share. A card is a GPU.", "programs": ["dft", "dft", "PET-MAD-S 1.6.0", "simple-dftd3 1.7"], "r²SCAN+rVV10": {"core_hours": 1132.77, "card_hours": 1.6}, "rev-vdW-DF2": {"core_hours": 184.58}, "optB88-vdW": {"core_hours": 182.83}, "HSE06-D3(BJ)": {"core_hours": 1.93, "card_hours": 0.08}, "ωB97M-V": {"core_hours": 4.56, "card_hours": 0.16}, "searches, and other runs": {"core_hours": 418.19, "card_hours": 0.19}}}